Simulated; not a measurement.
{"series": "Core levels of the products of the adsorption of C4F8 on bare silicides and aluminides", "what_changes": "the compound", "about": "These values are gathered from the members' own records, and the series may have further members that aren't given here. A pair of members is compared in the methods that have both. The methods disagree on it if two put it in opposite orders, each by more than any stated margin, and it's otherwise too close to tell if one is within that margin. Signs are counted likewise. A percentage is null where the mean size is within the margin. Agreement between methods doesn't show that they're right.", "quantities": [{"quantity": "F 1s binding energy from the Fermi level, in eV", "methods_and_checks": ["Plane-wave PAW DFT in VASP 6.6.1, as the difference of total energies with and without a core hole, corrected on a surface for the hole's periodic images. Each functional takes the same structure, which r²SCAN+rVV10 in our DFT code relaxed, mostly from a learned potential's proposal. Each element's binding energies are tied to one measured line, so the functionals' agreement on their size shows little, and it's their changes between members that test them. The runs have a frozen core, and on our test molecules r²SCAN's 2p shifts of Al, Si, P and S were on average 6 to 7% larger than all-electron PySCF's, by up to 0.6 eV, and some metals' were off by as large a share or more. A small shift whose initial- and final-state parts nearly cancel can be off by a larger one. A member with unlike atoms of an element gives the sort that its note names. Unless the quantity names an element, that atom can be of another element from one member to the next, as the one that binds comes first. Outside metals each face has its own zero, its vacuum level, so a change of binding energy between faces includes that of their potentials, and spectra wouldn't show it as it stands. Members can differ in their site and coverage, and their own records have the known errors."], "members": [{"member": "bare C54-TiSi₂(001)", "note": "1s of F, bonded to Si and Ti of the surface; its sort is unchecked against measurements", "r²SCAN": 685.2, "RPBE": 685.08, "PBEsol": 685.19}, {"member": "bare NiSi(010), in the setting Pnma, whose b is the shortest axis", "note": "1s of F, bonded to Si of the surface; its sort is unchecked against measurements", "r²SCAN": 685.03, "RPBE": 684.98, "PBEsol": 685.03}], "agreement": {"margin": 0.1, "all methods": {"on_each_member's_sign": {"agree": 2, "disagree": 0}, "on_each_pair's_order": {"agree": 0, "disagree": 0, "too_close_to_tell": 1}}, "RPBE against r²SCAN": {"on_each_member's_sign": {"agree": 2, "disagree": 0}, "on_each_pair's_order": {"agree": 0, "disagree": 0, "too_close_to_tell": 1}, "mean_difference": -0.085, "mean_absolute_difference_as_percent_of_the_mean_size": 0.0, "mean_absolute_difference_in_changes_between_members_as_percent_of_their_mean_size": 41.2}, "PBEsol against r²SCAN": {"on_each_member's_sign": {"agree": 2, "disagree": 0}, "on_each_pair's_order": {"agree": 1, "disagree": 0}, "mean_difference": -0.005, "mean_absolute_difference_as_percent_of_the_mean_size": 0.0, "mean_absolute_difference_in_changes_between_members_as_percent_of_their_mean_size": 5.9}}}, {"quantity": "shift from free C4F8's F bonded to C, in eV", "methods_and_checks": ["Plane-wave PAW DFT in VASP 6.6.1, as the difference of total energies with and without a core hole, corrected on a surface for the hole's periodic images. Each functional takes the same structure, which r²SCAN+rVV10 in our DFT code relaxed, mostly from a learned potential's proposal. Each element's binding energies are tied to one measured line, so the functionals' agreement on their size shows little, and it's their changes between members that test them. The runs have a frozen core, and on our test molecules r²SCAN's 2p shifts of Al, Si, P and S were on average 6 to 7% larger than all-electron PySCF's, by up to 0.6 eV, and some metals' were off by as large a share or more. A small shift whose initial- and final-state parts nearly cancel can be off by a larger one. A member with unlike atoms of an element gives the sort that its note names. Unless the quantity names an element, that atom can be of another element from one member to the next, as the one that binds comes first. Outside metals each face has its own zero, its vacuum level, so a change of binding energy between faces includes that of their potentials, and spectra wouldn't show it as it stands. Members can differ in their site and coverage, and their own records have the known errors."], "members": [{"member": "bare C54-TiSi₂(001)", "note": "1s of F, bonded to Si and Ti of the surface; counted from free C4F8's F bonded to C; its sort is unchecked against measurements", "r²SCAN": -5.77, "RPBE": -5.75, "PBEsol": -5.65}, {"member": "bare NiSi(010), in the setting Pnma, whose b is the shortest axis", "note": "1s of F, bonded to Si of the surface; counted from free C4F8's F bonded to C; its sort is unchecked against measurements", "r²SCAN": -4.98, "RPBE": -4.98, "PBEsol": -4.93}], "agreement": {"margin": 0.1, "all methods": {"on_each_member's_sign": {"agree": 2, "disagree": 0}, "on_each_pair's_order": {"agree": 1, "disagree": 0}}, "RPBE against r²SCAN": {"on_each_member's_sign": {"agree": 2, "disagree": 0}, "on_each_pair's_order": {"agree": 1, "disagree": 0}, "mean_difference": 0.01, "mean_absolute_difference_as_percent_of_the_mean_size": 0.2, "mean_absolute_difference_in_changes_between_members_as_percent_of_their_mean_size": 2.5}, "PBEsol against r²SCAN": {"on_each_member's_sign": {"agree": 2, "disagree": 0}, "on_each_pair's_order": {"agree": 1, "disagree": 0}, "mean_difference": 0.085, "mean_absolute_difference_as_percent_of_the_mean_size": 1.6, "mean_absolute_difference_in_changes_between_members_as_percent_of_their_mean_size": 8.9}}}, {"quantity": "C 1s binding energy from the Fermi level, in eV", "methods_and_checks": ["Plane-wave PAW DFT in VASP 6.6.1, as the difference of total energies with and without a core hole, corrected on a surface for the hole's periodic images. Each functional takes the same structure, which r²SCAN+rVV10 in our DFT code relaxed, mostly from a learned potential's proposal. Each element's binding energies are tied to one measured line, so the functionals' agreement on their size shows little, and it's their changes between members that test them. The runs have a frozen core, and on our test molecules r²SCAN's 2p shifts of Al, Si, P and S were on average 6 to 7% larger than all-electron PySCF's, by up to 0.6 eV, and some metals' were off by as large a share or more. A small shift whose initial- and final-state parts nearly cancel can be off by a larger one. A member with unlike atoms of an element gives the sort that its note names. Unless the quantity names an element, that atom can be of another element from one member to the next, as the one that binds comes first. Outside metals each face has its own zero, its vacuum level, so a change of binding energy between faces includes that of their potentials, and spectra wouldn't show it as it stands. Members can differ in their site and coverage, and their own records have the known errors."], "members": [{"member": "bare C54-TiSi₂(001)", "note": "1s of C in C4F5, bonded to 2 C, and to Ti of the surface; its sort is unchecked against measurements", "r²SCAN": 283.4, "RPBE": 283.34, "PBEsol": 283.54}, {"member": "bare NiSi(010), in the setting Pnma, whose b is the shortest axis", "note": "1s of C in C4F6 (which has no bond to the surface), bonded to F and 2 C; its own record has a doubt; its sort is unchecked against measurements", "r²SCAN": 287.53, "RPBE": 287.32, "PBEsol": 287.43}], "agreement": {"margin": 0.1, "all methods": {"on_each_member's_sign": {"agree": 2, "disagree": 0}, "on_each_pair's_order": {"agree": 1, "disagree": 0}}, "RPBE against r²SCAN": {"on_each_member's_sign": {"agree": 2, "disagree": 0}, "on_each_pair's_order": {"agree": 1, "disagree": 0}, "mean_difference": -0.135, "mean_absolute_difference_as_percent_of_the_mean_size": 0.0, "mean_absolute_difference_in_changes_between_members_as_percent_of_their_mean_size": 3.6}, "PBEsol against r²SCAN": {"on_each_member's_sign": {"agree": 2, "disagree": 0}, "on_each_pair's_order": {"agree": 1, "disagree": 0}, "mean_difference": 0.02, "mean_absolute_difference_as_percent_of_the_mean_size": 0.0, "mean_absolute_difference_in_changes_between_members_as_percent_of_their_mean_size": 5.8}}}, {"quantity": "shift from free C4F8's C bonded to 2 F and 2 C, in eV", "methods_and_checks": ["Plane-wave PAW DFT in VASP 6.6.1, as the difference of total energies with and without a core hole, corrected on a surface for the hole's periodic images. Each functional takes the same structure, which r²SCAN+rVV10 in our DFT code relaxed, mostly from a learned potential's proposal. Each element's binding energies are tied to one measured line, so the functionals' agreement on their size shows little, and it's their changes between members that test them. The runs have a frozen core, and on our test molecules r²SCAN's 2p shifts of Al, Si, P and S were on average 6 to 7% larger than all-electron PySCF's, by up to 0.6 eV, and some metals' were off by as large a share or more. A small shift whose initial- and final-state parts nearly cancel can be off by a larger one. A member with unlike atoms of an element gives the sort that its note names. Unless the quantity names an element, that atom can be of another element from one member to the next, as the one that binds comes first. Outside metals each face has its own zero, its vacuum level, so a change of binding energy between faces includes that of their potentials, and spectra wouldn't show it as it stands. Members can differ in their site and coverage, and their own records have the known errors."], "members": [{"member": "bare C54-TiSi₂(001)", "note": "1s of C in C4F5, bonded to 2 C, and to Ti of the surface; counted from free C4F8's C bonded to 2 F and 2 C; its sort is unchecked against measurements", "r²SCAN": -9.94, "RPBE": -9.74, "PBEsol": -9.59}, {"member": "bare NiSi(010), in the setting Pnma, whose b is the shortest axis", "note": "1s of C in C4F6 (which has no bond to the surface), bonded to F and 2 C; counted from free C4F8's C bonded to 2 F and 2 C; its own record has a doubt; its sort is unchecked against measurements", "r²SCAN": -4.85, "RPBE": -4.88, "PBEsol": -4.81}], "agreement": {"margin": 0.1, "all methods": {"on_each_member's_sign": {"agree": 2, "disagree": 0}, "on_each_pair's_order": {"agree": 1, "disagree": 0}}, "RPBE against r²SCAN": {"on_each_member's_sign": {"agree": 2, "disagree": 0}, "on_each_pair's_order": {"agree": 1, "disagree": 0}, "mean_difference": 0.085, "mean_absolute_difference_as_percent_of_the_mean_size": 1.6, "mean_absolute_difference_in_changes_between_members_as_percent_of_their_mean_size": 4.5}, "PBEsol against r²SCAN": {"on_each_member's_sign": {"agree": 2, "disagree": 0}, "on_each_pair's_order": {"agree": 1, "disagree": 0}, "mean_difference": 0.195, "mean_absolute_difference_as_percent_of_the_mean_size": 2.6, "mean_absolute_difference_in_changes_between_members_as_percent_of_their_mean_size": 6.1}}}, {"quantity": "shift from the substrate's own line, of a surface atom that the species has changed, in eV", "methods_and_checks": ["Plane-wave PAW DFT in VASP 6.6.1, as the difference of total energies with and without a core hole, corrected on a surface for the hole's periodic images. Each functional takes the same structure, which r²SCAN+rVV10 in our DFT code relaxed, mostly from a learned potential's proposal. Each element's binding energies are tied to one measured line, so the functionals' agreement on their size shows little, and it's their changes between members that test them. The runs have a frozen core, and on our test molecules r²SCAN's 2p shifts of Al, Si, P and S were on average 6 to 7% larger than all-electron PySCF's, by up to 0.6 eV, and some metals' were off by as large a share or more. A small shift whose initial- and final-state parts nearly cancel can be off by a larger one. A member with unlike atoms of an element gives the sort that its note names. Unless the quantity names an element, that atom can be of another element from one member to the next, as the one that binds comes first. Outside metals each face has its own zero, its vacuum level, so a change of binding energy between faces includes that of their potentials, and spectra wouldn't show it as it stands. Members can differ in their site and coverage, and their own records have the known errors."], "members": [{"member": "bare C54-TiSi₂(001)", "note": "2p3/2 of surface Ti bonded to 8 Si, and to F of the species; its sort is unchecked against measurements", "r²SCAN": 1.09, "RPBE": 1.02, "PBEsol": 1.01}, {"member": "bare NiSi(010), in the setting Pnma, whose b is the shortest axis", "note": "2p3/2 of surface Si bonded to 4 Ni and Si, and to F of the species; its sort is unchecked against measurements", "r²SCAN": 0.47, "RPBE": 0.41, "PBEsol": 0.4}], "agreement": {"margin": 0.1, "all methods": {"on_each_member's_sign": {"agree": 2, "disagree": 0}, "on_each_pair's_order": {"agree": 1, "disagree": 0}}, "RPBE against r²SCAN": {"on_each_member's_sign": {"agree": 2, "disagree": 0}, "on_each_pair's_order": {"agree": 1, "disagree": 0}, "mean_difference": -0.065, "mean_absolute_difference_as_percent_of_the_mean_size": 8.3, "mean_absolute_difference_in_changes_between_members_as_percent_of_their_mean_size": 1.6}, "PBEsol against r²SCAN": {"on_each_member's_sign": {"agree": 2, "disagree": 0}, "on_each_pair's_order": {"agree": 1, "disagree": 0}, "mean_difference": -0.075, "mean_absolute_difference_as_percent_of_the_mean_size": 9.6, "mean_absolute_difference_in_changes_between_members_as_percent_of_their_mean_size": 1.6}}}]}